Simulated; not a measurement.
{"step": "SiF3CH3* → SiF2CH3* + F*", "face": "CoSi₂(111)", "about": "Part of a network of reactions for the thermal atomic layer deposition of CoSi2 on itself. The slab was cut from the crystal at rev-vdW-DF2's lattice (a = 5.349 Å), and is 10.7 Å thick, with its lowest 50% of atoms held and Si outermost. In rev-vdW-DF2 it had the lowest surface energy of 18 endings of 9 low-index faces that aren't polar, each in its smallest cell, at chemical potentials midway between those of the film's equilibria with its two neighbouring solids. In rev-vdW-DF2's tests of this slab with Cl, CO and an adatom, a finer k-mesh than the energies' moved an energy of adsorption by up to 0.02 eV (1.6%), a wider cell (where the site was the same) by 0.01 eV (1.2%), and more held layers by 0.09 eV (7.5%), where the percentages are of those energies' mean size.", "method": "Plane-wave PAW DFT in our DFT code. rev-vdW-DF2 made the structures and vibrations, from starts that learned potentials proposed, and r²SCAN+rVV10, optB88-vdW and RPBE are single points on those structures. optB88-vdW is close kin to rev-vdW-DF2, so their agreement shows little, and RPBE has no dispersion, so it binds large fragments too weakly. A star marks what is adsorbed. Each fragment is alone in its cell on a clean face, where a film that grows is crowded and rough. Energies are electronic, with no zero-point energy unless they say so. The slab is Co36Si72, with its lowest 54 atoms held, in a cell of 1.12 nm² by 30 Å, with a dipole correction. Its k-mesh is 2×2 shifted for structures and 3×3 shifted for energies, which are extrapolated from a Gaussian smearing of 0.2 eV. Each energy had a search for lower electronic states. rev-vdW-DF2's also tested for a magnet, and the other methods have spin only where it found one. Wavenumbers are with the slab held still, so by the reduced mass the stretch of a bond to one of its atoms is too low, by up to about half where that atom is much the lighter. Reactants and products are each at their lowest found, and apart, from runs that aren't among those timed here. For a metal complex that any cycle doses, a whole silane, H2, O2, O3 and N2O, that is only among the forms in which it lands from the gas. Free molecules and solids were relaxed in rev-vdW-DF2 too, in cells and meshes of their own, and each method has one cutoff for them and the slab. Atoms count as bonded within 1.22 times the sum of their covalent radii plus 0.1 Å, and hollows of different stacking aren't told apart.", "search": "The learned potential PET-MAD began 18 scans and 40 guesses with the bonds half made, and refined the lowest, which it also tried at 24 other places. Another learned potential climbed from 32 copies of the lowest tops. DFT tried 2 of the lowest paths, and a lower one may exist. Moves between sites and conformers are taken to be faster than the step. One calculator jumped between all these structures, which is the likely cause of any warning on its trajectory's energy.", "known_errors": ["Against 15 barriers of small molecules on Ru, Rh, Ir and NiAl, derived from measurements (three are those of functionals that match molecular beams, one of them RPBE), the mean absolute error was 0.41 eV (46% of the mean size) in rev-vdW-DF2, 0.50 (55%) in r²SCAN+rVV10, 0.35 (39%) in optB88-vdW and 0.16 (18%) in RPBE. On average rev-vdW-DF2 put the 7 from the gas 0.56 eV (77%) too low, the 5 splittings on the surface 0.29 eV (31%) too low and the 3 recombinations 0.28 eV (22%) too high. In rev-vdW-DF2, 29 differences between them of over 0.2 eV (0.87 on average) were 58% off, and 86% had the right sign. So rev-vdW-DF2 missed our pass mark (0.2 eV and 25%, with differences under 50% off and 85% right in sign). RPBE met it. Trends between faces are barely tested. No measured case had a halogen, a precursor or a large ligand, or was on Mo or a silicide.", "A random 162 steps were searched again on PET-MAD alone, about three times as hard and from another seed. In rev-vdW-DF2 its top was over 0.1 eV lower (about 14% of a typical barrier) in 24, and that much higher in 11. Only 10 of the lower ones were converged saddles that lead to the products, and those were at most 0.5 eV lower.", "As a test of the program alone, VASP made r²SCAN+rVV10 single points on the same structures for 1099 steps of smaller fragments without spin. Its barriers differed from our DFT code's by a mean 0.004 eV (0.6% of their mean size), and by at most 0.03."], "outcome": "The top is a saddle that was converged on DFT's forces, with a negative curvature along its mode. DFT relaxations from its two sides gave the structures before and after it. Those could stop at 0.05 eV/Å, so either may be a shelf and no true minimum.", "top_above_the_reactants_eV": {"rev-vdW-DF2": 1.12, "r²SCAN+rVV10": 1.12, "optB88-vdW": 1.17, "RPBE": 1.42, "range": "0.30 eV, 25% of their mean size (0.05 eV without RPBE)"}, "top_above_the_free_molecule_eV": {"rev-vdW-DF2": 0.85, "r²SCAN+rVV10": 0.82, "optB88-vdW": 0.81, "RPBE": 1.54, "range": "0.73 eV, 73% of their mean size (0.04 eV without RPBE)", "signs": "agree"}, "reaction_energy_eV": {"rev-vdW-DF2": -0.15, "r²SCAN+rVV10": -0.28, "optB88-vdW": -0.08, "RPBE": 0.18, "range": "0.46 eV, 267% of their mean size (0.20 eV without RPBE)", "signs": "differ, but only by RPBE's"}, "rates": {"about": "By transition-state theory, at kT/h over the highest in free energy of the top and the two sides, with no tunnelling, diffusion or count of equivalent paths. Where two fragments meet, a constant is per site, and is to be multiplied by both coverages. The adsorbate's atoms vibrate harmonically on a rigid slab, with imaginary modes and those under 50 cm⁻¹ raised to that, which understates the entropy of what is loosely bound.", "°C": [200, 300, 400], "forward": {"rev-vdW-DF2_zero_point_change_to_the_top_eV": -0.03, "rev-vdW-DF2_prefactor_over_the_top_at_300_°C_per_s": "8.4e+11", "log10_rate_constant_per_s": {"rev-vdW-DF2": [0.4, 2.4, 3.8], "r²SCAN+rVV10": [0.3, 2.4, 3.8], "optB88-vdW": [-0.2, 2.0, 3.5], "RPBE": [-2.9, -0.3, 1.5], "range": [3.3, 2.7, 2.3], "range_without_RPBE": [0.6, 0.4, 0.3]}}, "backward": {"rev-vdW-DF2_zero_point_change_to_the_top_eV": 0.0, "rev-vdW-DF2_prefactor_over_the_top_at_300_°C_per_s": "5.5e+12", "log10_rate_constant_per_s": {"rev-vdW-DF2": [-0.8, 1.6, 3.3], "r²SCAN+rVV10": [-2.2, 0.4, 2.3], "optB88-vdW": [-0.5, 1.8, 3.4], "RPBE": [-0.6, 1.8, 3.4], "range": [1.7, 1.4, 1.1], "range_without_RPBE": [1.7, 1.4, 1.1]}}, "from_the_gas": {"about": "Of an ideal gas that is trapped at every collision, and then either leaves or takes this step, on 15 sites a nm².", "collisions_per_site_and_s_at_10_Pa": [8100.0, 7300.0, 6800.0], "log10_chance_per_collision": {"rev-vdW-DF2": [-12.7, -10.9, -9.7], "r²SCAN+rVV10": [-12.4, -10.7, -9.5], "optB88-vdW": [-12.3, -10.6, -9.4], "RPBE": [-20.0, -17.0, -14.9], "range": [7.7, 6.4, 5.5], "range_without_RPBE": [0.4, 0.3, 0.3]}}}, "in_rev-vdW-DF2": {"apart": {"SiF3CH3*": "no bond to the slab", "SiF2CH3*": "Si to 1 Co", "F*": "F to 1 Si"}, "along_the_path": {"before": {"eV_against_the_top_on_the_structures_mesh": -1.1, "parting_Si5–F8_Å": 1.59, "bonded": "no bond to the slab"}, "top": {"eV_against_the_top_on_the_structures_mesh": 0.0, "parting_Si5–F8_Å": 1.79, "bonded": "F to 1 Si"}, "after": {"eV_against_the_top_on_the_structures_mesh": -1.15, "parting_Si5–F8_Å": 2.93, "bonded": "Si to 1 Co and 2 Si; F to 1 Si"}}, "at_the_top": {"bonds_to_the_slab_Å": {"F8–Si(s)": [1.94]}, "own_bonds_Å": {"C1–H2": 1.1, "C1–H3": 1.1, "C1–H4": 1.1, "C1–Si5": 1.85, "Si5–F6": 1.6, "Si5–F7": 1.62, "Si5–F8": 1.79}, "bader_charge_e": -0.34, "bader_charges_e": {"C1": -0.75, "H2": 0.04, "H3": 0.04, "H4": 0.04, "Si5": 2.94, "F6": -0.84, "F7": -0.89, "F8": -0.92}, "work_function_eV": {"clean": 5.15, "with_it": 5.04}, "largest_move_of_a_slab_atom_Å": 0.04, "wavenumbers_cm-1": "164i 32 46 53 59 111 124 196 240 258 316 389 427 676 763 785 840 876 1250 1394 1403 2948 3022 3043", "structure_Å": "C1 0.00 0.00 3.33; H2 -0.49 0.62 2.56; H3 -0.78 -0.50 3.92; H4 0.59 0.66 3.98; Si5 1.10 -1.27 2.56; F6 1.51 -2.46 3.55; F7 2.56 -0.59 2.38; F8 -0.20 -2.30 1.88; Si(s) -0.60 -2.39 -0.01"}}, "notes": ["SiF3CH3* is taken as it lands from the gas, with no full bond from its Si to the slab. A form with one may be much lower, and may be the one in which it lands on another face.", "In RPBE the reactant lies above the free molecule at this structure, so that method's rates here mean little."], "run_times": ["a search for a fragment's poses with the learned potential PET-MAD (116 atoms): 2,273 s on 16 vCPUs (Intel Xeon).", "a search for a step's saddles with the learned potential PET-MAD (116 atoms): 1,446 s on 16 vCPUs (AMD EPYC).", "rev-vdW-DF2 search for a saddle and its ends in our DFT code, with the learned potential PET-MAD choosing the steps (116 atoms): 798 s on 16 vCPUs (AMD EPYC).", "rev-vdW-DF2 relaxation of a slab in our DFT code (108 atoms): 32 s on 16 vCPUs (AMD EPYC).", "rev-vdW-DF2 single point on a slab in our DFT code, with a search for lower electronic states, 3 runs (108 to 116 atoms): 27 to 418 s each on 16 vCPUs (AMD EPYC).", "r²SCAN+rVV10 single point on a slab in our DFT code, with a search for lower electronic states, 2 runs (108 to 116 atoms): 159 to 762 s each on 16 vCPUs (AMD EPYC, Intel Xeon).", "optB88-vdW single point on a slab in our DFT code, with a search for lower electronic states, 2 runs (108 to 116 atoms): 43 to 133 s each on 16 vCPUs (AMD EPYC, Intel Xeon).", "RPBE single point on a slab in our DFT code, with a search for lower electronic states, 2 runs (108 to 116 atoms): 38 to 66 s each on 16 vCPUs (AMD EPYC).", "searches for saddles and their ends with a learned potential, and not DFT (116 atoms): 40 s on one shared H100.", "rev-vdW-DF2 force constants of an adsorbate by finite differences in our DFT code, 2 runs (116 atoms): 371 to 441 s each on 16 vCPUs (AMD EPYC)."]}